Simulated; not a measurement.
{"formula": "TaNbAu4", "space_group": "Cmmm", "property": "Bader charges", "method": {"name": "r²SCAN, with Bader's analysis of the density", "program": "our DFT code", "known_error": "In our tests on over 100 crystals, our DFT code's and VASP's mean charges of an element differed by 0.01 e in the median, and by about 0.3 e at most, in perchlorates, where our DFT code's match a calculation with all the electrons."}, "notes": ["A Bader charge is not an oxidation state: in a salt it's usually smaller, and in an alloy it also counts how the atoms share the space.", "Our own script averages the atoms' charges, and gives any maximum of the density on a bond between two like atoms of a non-metal or metalloid to those atoms.", "Electrons between the atoms, as in an electride, count as an atom's unless the density has a maximum there.", "The values leave out spin–orbit coupling."], "structure": {"cell": {"a": 4.138, "b": 12.237, "c": 4.133}, "sites": [["Ta", "2a", 0, 0, 0], ["Nb", "2c", 0.5, 0, 0.5], ["Au", "4i", 0, 0.3381, 0], ["Au", "4j", 0, 0.1621, 0.5]], "relaxed_in": "r²SCAN", "starting_structure": "a calculated one from the Alexandria database"}, "values": {"mean_charges_e": {"Ta": 1.24, "Nb": 1.12, "Au": -0.59}, "mean_basin_volumes_Å3": {"Ta": 14.3, "Nb": 13.9, "Au": 19.1}}, "ground_state": {"method": "r²SCAN", "program": "our DFT code", "energy_above_hull_meV_per_atom": 15, "magnetic_order": "none"}, "run_times": {"this_property": ["Our DFT code, r²SCAN single point with Bader charges (6 atoms, 768 k-points): 31 s on 4 vCPUs (AMD EPYC)."]}}